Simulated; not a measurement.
{"formula": "Y3O3Te", "space_group": "R-3", "property": "Bader charges", "method": {"name": "r²SCAN, with Bader's analysis of the density", "program": "our DFT code", "known_error": "In our tests on over 100 crystals, our DFT code's and VASP's mean charges of an element differed by 0.01 e in the median, and by about 0.3 e at most, in perchlorates, where our DFT code's match a calculation with all the electrons."}, "notes": ["A Bader charge is not an oxidation state: in a salt it's usually smaller, and in an alloy it also counts how the atoms share the space.", "Our own script averages the atoms' charges, and gives any maximum of the density on a bond between two like atoms of a non-metal or metalloid to those atoms.", "The values leave out spin–orbit coupling."], "caution": "The crystal's structure or ground state is in some doubt; see the notes after the results.", "structure": {"cell": {"a": 6.654, "c": 21.506}, "sites": [["Y", "18f", 0.0006, 0.3277, 0.1011], ["O", "18f", 0.0009, 0.3354, 0.8735], ["Te", "6c", 0, 0, 0.3333]], "relaxed_in": "r²SCAN", "starting_structure": "a calculated one from the Alexandria database"}, "values": {"mean_charges_e": {"Y": 1.97, "O": -1.47, "Te": -1.39}, "mean_basin_volumes_Å3": {"Y": 16.5, "O": 15.3, "Te": 39.6}, "electrons_outside_the_atoms_per_formula_unit": 0.12}, "ground_state": {"method": "r²SCAN", "program": "our DFT code", "energy_above_hull_meV_per_atom": 107, "magnetic_order": "none"}, "notes_on_the_results": {"notes": ["The density has maxima away from the nuclei, whose 0.12 electrons per formula unit belong to no atom.", "The remaining notes are on the crystal's structure and ground state.", "In r²SCAN, a gap as narrow as this crystal's is often half the real one, or less."]}, "run_times": {"this_property": ["Our DFT code, r²SCAN single point with Bader charges (14 atoms, 196 k-points): 40 s on 4 vCPUs (Intel Xeon)."]}}